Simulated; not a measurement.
{"material": "amorphous Hf₀.₇Ga₀.₃O₁.₈₅ on In₂AsP", "family": "amorphous insulators on silicon, germanium and other cubic channels", "design": {"channel": "In2AsP", "host": "Hf", "guest": "Ga", "share": 0.3, "nitrogen": 0}, "what": "one periodic stack of amorphous Hf₀.₇Ga₀.₃O₁.₈₅ and In₂AsP(001), with two interfaces", "formula": "Ga16Hf37In48As20O110P20", "method": "A stack is periodic, with two abrupt interfaces on In₂AsP(001), and has no native oxide, interlayer, hydrogen or fixed charge. Both of the channel's faces end in In. The insulator has just enough extra anions to take the electrons of the faces' cut bonds. The channel is an unstrained, ordered cell of eight atoms, and not a random alloy. The insulator was melted and quenched between the faces by the learned potential PET-MAD, with every mass set to 25 u, under restraints that keep the channel whole, its back bonds free of anions, the anions apart and the film unpolarised. Then r²SCAN relaxed it for up to about eight steps at one k-point, with the channel's inner planes held, and lined up the two sides by the potentials at their atoms. The insulator's edges are medians over 6 cells of the glass alone, which PET-MAD quenched and r²SCAN relaxed. They are from PBE0 with 1/ε∞ of exact exchange, in one snapshot of PET-MAD's zero-point and 300 K vibrations. The channel's edges are HSE06's at r²SCAN's lattice, with the valence edge raised as spin–orbit coupling raises r²SCAN's. The code is our DFT code, but for the channel's lattice and spin–orbit shift and the glass's ε∞, which are VASP's.", "check_against_measurements": {"summary": "This method failed its check, against internal photoemission from one group on 12 channels and photoemission from seven groups on silicon. Between channels, a change in the insulator's conduction edge over the channel's valence edge was 0.68 eV off (root mean square), where 0.5 was allowed and predicting no change gives 0.70. A change of insulator was 0.69 eV off for electrons, against 0.64, and 0.87 for holes, against 0.92. Without silica, both were about twice as far off as predicting no change. Against internal photoemission, the conduction edges of insulators other than silica lay 0.5 eV too low on silicon, on average, and 0.5 eV too high on germanium. Barriers for holes were 0.7 eV too high on average, and Al₂O₃'s and HfO₂'s on silicon 0.9 to 2.3 eV too high. Nine of the alloy channels weren't compared, SiGe among them. The channel's gap, which the barrier for electrons subtracts, is unchecked, as are the density, the permittivity and the bonds.", "properties": {}}, "caveats": ["The potential feels no long-range field, and it sets where the ions near the interface end up, and so the interface's dipole. Melting eight pairs again in r²SCAN moved their mean barriers by up to 0.7 eV, and the standard errors leave that out.", "A stack has a gap if r²SCAN gives it over 0.3 eV at its one k-point. The others are averaged in, and the mean is unsound if they are the majority.", "By our own rule, a cell is partly crystallised if its cations' strongest Bragg peak is over half a perfect crystal's. Glassy ones have 0.15 to 0.4 of it, and some lie between.", "The hybrid's gaps of these glasses can miss those of real films by about 2 eV either way. Silica's is 9.9 eV against a measured 8.9 (Afanas'ev and Stesmans, 2000)."], "this_stack": {"electron_barrier_ev": 2.38, "hole_barrier_ev": 2.844, "r2scan_gap_at_one_k_point_ev": 1.454}, "mean_of_all_stacks": {"electron_barrier_ev": 2.627, "hole_barrier_ev": 2.598, "percent_with_a_gap": 100.0}, "partly_crystallised": false, "strongest_bragg_peak_of_the_cations": 0.193, "mean_atom_of_the_channel_faces": {"bonds_to_insulator_anions": 2.438, "bonds_to_insulator_cations": 0.25, "bonds_along_the_face": 0.0, "share_with_under_four_bonds": 0.0}, "largest_force_left_ev_angstrom": 0.066, "quench_ps": 13.8, "structure_from_learned_potential": {"lattice_angstrom": [[12.012, 0.0, 0.0], [0.0, 12.012, 0.0], [0.0, 0.0, 32.779]], "sites_fractional": [["In", 0.9911, 0.9961, 0.4507], ["In", 0.2766, 0.2691, 0.4534], ["In", 0.0115, 0.4909, 0.4622], ["In", 0.2417, 0.7705, 0.4535], ["In", 0.4772, 0.9578, 0.474], ["In", 0.7682, 0.2853, 0.4588], ["In", 0.5033, 0.5029, 0.4532], ["In", 0.7684, 0.7629, 0.447], ["P", 0.1266, 0.3686, 0.4121], ["As", 0.394, 0.1158, 0.4156], ["P", 0.1191, 0.8791, 0.4066], ["As", 0.3833, 0.6425, 0.4091], ["P", 0.6286, 0.3784, 0.4117], ["As", 0.8629, 0.1332, 0.4125], ["P", 0.6182, 0.8817, 0.4155], ["As", 0.883, 0.6111, 0.4127], ["In", 0.0039, 0.2481, 0.3668], ["In", 0.2529, 0.0075, 0.3671], ["In", 0.0034, 0.7448, 0.3652], ["In", 0.2487, 0.5038, 0.3688], ["In", 0.5051, 0.2469, 0.3665], ["In", 0.7407, 0.0022, 0.367], ["In", 0.5122, 0.7584, 0.3645], ["In", 0.7463, 0.5014, 0.365], ["P", 0.125, 0.125, 0.3206], ["As", 0.375, 0.375, 0.3206], ["P", 0.125, 0.625, 0.3206], ["As", 0.375, 0.875, 0.3206], ["P", 0.625, 0.125, 0.3206], ["As", 0.875, 0.375, 0.3206], ["P", 0.625, 0.625, 0.3206], ["As", 0.875, 0.875, 0.3206], ["In", 0.004, 0.0, 0.2748], ["In", 0.246, 0.25, 0.2748], ["In", 0.004, 0.5, 0.2748], ["In", 0.246, 0.75, 0.2748], ["In", 0.504, 0.0, 0.2748], ["In", 0.746, 0.25, 0.2748], ["In", 0.504, 0.5, 0.2748], ["In", 0.746, 0.75, 0.2748], ["P", 0.125, 0.375, 0.229], ["As", 0.375, 0.125, 0.229], ["P", 0.125, 0.875, 0.229], ["As", 0.375, 0.625, 0.229], ["P", 0.625, 0.375, 0.229], ["As", 0.875, 0.125, 0.229], ["P", 0.625, 0.875, 0.229], ["As", 0.875, 0.625, 0.229], ["In", 0.004, 0.25, 0.1832], ["In", 0.246, 0.0, 0.1832], ["In", 0.004, 0.75, 0.1832], ["In", 0.246, 0.5, 0.1832], ["In", 0.504, 0.25, 0.1832], ["In", 0.746, 0.0, 0.1832], ["In", 0.504, 0.75, 0.1832], ["In", 0.746, 0.5, 0.1832], ["P", 0.125, 0.125, 0.1374], ["As", 0.375, 0.375, 0.1374], ["P", 0.125, 0.625, 0.1374], ["As", 0.375, 0.875, 0.1374], ["P", 0.625, 0.125, 0.1374], ["As", 0.875, 0.375, 0.1374], ["P", 0.625, 0.625, 0.1374], ["As", 0.875, 0.875, 0.1374], ["In", 0.0078, 0.0009, 0.0881], ["In", 0.2496, 0.2452, 0.0929], ["In", 0.008, 0.4947, 0.0936], ["In", 0.2498, 0.7465, 0.0902], ["In", 0.5106, 0.9973, 0.0915], ["In", 0.7498, 0.2496, 0.088], ["In", 0.5054, 0.4987, 0.0899], ["In", 0.7452, 0.7533, 0.0937], ["P", 0.1383, 0.3795, 0.0501], ["As", 0.3865, 0.1285, 0.0467], ["P", 0.1372, 0.8762, 0.0436], ["As", 0.375, 0.6184, 0.0428], ["P", 0.6279, 0.3793, 0.0412], ["As", 0.8937, 0.14, 0.0396], ["P", 0.6351, 0.8755, 0.0445], ["As", 0.8741, 0.6239, 0.0513], ["In", 0.0601, 0.2551, 0.9943], ["In", 0.2871, 0.9889, 0.9992], ["In", 0.0213, 0.7261, 0.0089], ["In", 0.245, 0.493, 0.9933], ["In", 0.4913, 0.2623, 0.9967], ["In", 0.748, 0.0186, 0.0017], ["In", 0.511, 0.7456, 0.0018], ["In", 0.7417, 0.5218, 0.0003], ["O", 0.0133, 0.5928, 0.7729], ["O", 0.1587, 0.6518, 0.979], ["O", 0.3118, 0.7009, 0.6694], ["Ga", 0.2632, 0.5457, 0.489], ["Hf", 0.8382, 0.5552, 0.5957], ["Hf", 0.625, 0.2325, 0.7211], ["O", 0.6224, 0.5712, 0.6702], ["O", 0.105, 0.0915, 0.481], ["O", 0.8545, 0.2033, 0.5565], ["O", 0.3214, 0.6883, 0.5019], ["Hf", 0.9391, 0.3421, 0.5475], ["Hf", 0.8663, 0.868, 0.9191], ["O", 0.0214, 0.4965, 0.5279], ["Ga", 0.6196, 0.4046, 0.5412], ["O", 0.6236, 0.2849, 0.6607], ["O", 0.7063, 0.0553, 0.6088], ["Hf", 0.7689, 0.5391, 0.8247], ["O", 0.4493, 0.2772, 0.8566], ["O", 0.5721, 0.2074, 0.583], ["O", 0.7341, 0.9735, 0.9362], ["Hf", 0.1849, 0.2398, 0.6098], ["O", 0.1644, 0.7094, 0.5684], ["O", 0.911, 0.6027, 0.8433], ["Hf", 0.1526, 0.9758, 0.7368], ["Ga", 0.1402, 0.7337, 0.9315], ["Ga", 0.4113, 0.0742, 0.6832], ["O", 0.4669, 0.4879, 0.7985], ["O", 0.2472, 0.4933, 0.5414], ["Ga", 0.1641, 0.7355, 0.7734], ["O", 0.5488, 0.4638, 0.9038], ["O", 0.6966, 0.6447, 0.5912], ["O", 0.0257, 0.027, 0.7084], ["Hf", 0.0998, 0.0486, 0.9319], ["O", 0.7552, 0.8306, 0.6509], ["Ga", 0.6634, 0.3739, 0.8829], ["O", 0.5761, 0.8179, 0.5922], ["Hf", 0.2497, 0.6214, 0.8644], ["O", 0.9768, 0.1754, 0.7917], ["O", 0.786, 0.4407, 0.5565], ["O", 0.2834, 0.8445, 0.7613], ["O", 0.4046, 0.8681, 0.9739], ["O", 0.1098, 0.317, 0.8362], ["O", 0.1467, 0.6068, 0.4611], ["Hf", 0.2221, 0.2832, 0.7185], ["Hf", 0.628, 0.7396, 0.6439], ["O", 0.5234, 0.8059, 0.6832], ["O", 0.0498, 0.3183, 0.7261], ["O", 0.4728, 0.2107, 0.9311], ["O", 0.2684, 0.099, 0.5767], ["Hf", 0.1275, 0.1553, 0.8134], ["Hf", 0.0362, 0.835, 0.5879], ["Hf", 0.2637, 0.9713, 0.6241], ["O", 0.6931, 0.2344, 0.8977], ["O", 0.4413, 0.054, 0.626], ["O", 0.7589, 0.5017, 0.8871], ["Hf", 0.6198, 0.1082, 0.9238], ["Ga", 0.3889, 0.2482, 0.8062], ["O", 0.9096, 0.3517, 0.4859], ["O", 0.3849, 0.3919, 0.9702], ["Hf", 0.0298, 0.483, 0.8242], ["O", 0.0724, 0.8057, 0.7349], ["O", 0.9708, 0.6632, 0.5916], ["O", 0.6666, 0.2748, 0.5121], ["O", 0.623, 0.6303, 0.971], ["O", 0.1081, 0.9307, 0.5477], ["O", 0.1513, 0.3365, 0.6592], ["Hf", 0.4009, 0.8639, 0.9118], ["Hf", 0.2134, 0.0343, 0.5184], ["O", 0.6887, 0.5889, 0.77], ["Ga", 0.5733, 0.3859, 0.7862], ["O", 0.2671, 0.2498, 0.9037], ["O", 0.2938, 0.7296, 0.9094], ["O", 0.1512, 0.1032, 0.9864], ["O", 0.2158, 0.6269, 0.7386], ["O", 0.245, 0.5168, 0.6163], ["O", 0.983, 0.4437, 0.6049], ["O", 0.6349, 0.6381, 0.8431], ["Hf", 0.3172, 0.5093, 0.7687], ["O", 0.7175, 0.0082, 0.5176], ["O", 0.4999, 0.0144, 0.8968], ["Hf", 0.3622, 0.1182, 0.8865], ["Ga", 0.6383, 0.4302, 0.6406], ["O", 0.0611, 0.5561, 0.6776], ["Hf", 0.0879, 0.9001, 0.851], ["O", 0.3422, 0.2051, 0.6904], ["Hf", 0.9069, 0.2881, 0.7588], ["O", 0.3078, 0.9582, 0.6887], ["O", 0.4851, 0.0459, 0.5342], ["O", 0.9697, 0.7407, 0.945], ["O", 0.129, 0.8788, 0.9104], ["Ga", 0.805, 0.9379, 0.6171], ["O", 0.9518, 0.9713, 0.6255], ["O", 0.8673, 0.5135, 0.9586], ["O", 0.3085, 0.1851, 0.5079], ["O", 0.7233, 0.747, 0.5099], ["O", 0.1532, 0.0975, 0.6407], ["O", 0.5628, 0.0943, 0.6914], ["O", 0.8399, 0.6603, 0.7067], ["O", 0.2882, 0.0186, 0.9291], ["Hf", 0.1186, 0.3338, 0.9021], ["Hf", 0.3918, 0.7711, 0.7146], ["O", 0.9598, 0.9768, 0.9494], ["O", 0.4352, 0.6272, 0.7417], ["O", 0.3051, 0.1336, 0.8266], ["O", 0.7926, 0.4665, 0.6449], ["O", 0.1471, 0.8633, 0.6312], ["O", 0.4565, 0.3573, 0.5363], ["O", 0.8878, 0.8724, 0.4755], ["O", 0.3457, 0.4325, 0.4654], ["Hf", 0.6335, 0.6342, 0.9083], ["O", 0.0868, 0.2763, 0.5654], ["Ga", 0.7996, 0.882, 0.5215], ["O", 0.6232, 0.1327, 0.9831], ["O", 0.9985, 0.4457, 0.8844], ["O", 0.6333, 0.3991, 0.7337], ["Hf", 0.707, 0.1412, 0.5511], ["O", 0.3764, 0.6783, 0.8243], ["O", 0.7731, 0.205, 0.739], ["O", 0.4992, 0.815, 0.7796], ["O", 0.1099, 0.9773, 0.7957], ["O", 0.2963, 0.3366, 0.7742], ["O", 0.1946, 0.1384, 0.7522], ["O", 0.3412, 0.8727, 0.5789], ["O", 0.5599, 0.4483, 0.5939], ["O", 0.3031, 0.9267, 0.4848], ["O", 0.5865, 0.539, 0.5107], ["O", 0.5274, 0.7599, 0.9069], ["Ga", 0.0023, 0.0825, 0.6584], ["Hf", 0.9799, 0.3778, 0.668], ["Hf", 0.3834, 0.4652, 0.5777], ["Hf", 0.4036, 0.3699, 0.9093], ["O", 0.9295, 0.8842, 0.8645], ["Hf", 0.1067, 0.5525, 0.5759], ["O", 0.8642, 0.8643, 0.5705], ["O", 0.0353, 0.2099, 0.9288], ["O", 0.4309, 0.6323, 0.5708], ["Hf", 0.4139, 0.1987, 0.5563], ["Ga", 0.5865, 0.1347, 0.6339], ["O", 0.0957, 0.6316, 0.8914], ["O", 0.677, 0.391, 0.8259], ["Hf", 0.996, 0.6592, 0.7208], ["Hf", 0.918, 0.5873, 0.9097], ["O", 0.9474, 0.2248, 0.6532], ["O", 0.2968, 0.4442, 0.7103], ["Hf", 0.5906, 0.6908, 0.5433], ["O", 0.5082, 0.8236, 0.518], ["O", 0.1975, 0.5281, 0.8133], ["O", 0.1609, 0.7582, 0.8278], ["O", 0.8896, 0.4144, 0.7999], ["Hf", 0.7401, 0.5309, 0.7136], ["O", 0.8679, 0.4203, 0.7144], ["O", 0.3367, 0.3047, 0.5983], ["O", 0.7826, 0.7136, 0.9091], ["O", 0.2843, 0.4752, 0.8908], ["Ga", 0.4856, 0.9166, 0.5652], ["Hf", 0.2295, 0.5612, 0.6753], ["O", 0.1111, 0.067, 0.8677], ["Ga", 0.3705, 0.8378, 0.8103], ["O", 0.3366, 0.9164, 0.855], ["Hf", 0.5331, 0.6558, 0.7938], ["Ga", 0.314, 0.731, 0.5563], ["O", 0.1343, 0.397, 0.9578], ["O", 0.5178, 0.2438, 0.7722]]}, "structure_after_r2scan": {"lattice_angstrom": [[12.012, 0.0, 0.0], [0.0, 12.012, 0.0], [0.0, 0.0, 32.779]], "sites_fractional": [["In", 0.9726, 0.9877, 0.4515], ["In", 0.2741, 0.2695, 0.4547], ["In", 0.9988, 0.4865, 0.4639], ["In", 0.2272, 0.7685, 0.4554], ["In", 0.4615, 0.9518, 0.4801], ["In", 0.7564, 0.2821, 0.46], ["In", 0.4926, 0.5056, 0.4547], ["In", 0.7534, 0.7559, 0.4482], ["P", 0.1196, 0.3663, 0.4137], ["As", 0.3905, 0.1126, 0.4185], ["P", 0.1105, 0.8805, 0.4074], ["As", 0.3736, 0.6446, 0.4101], ["P", 0.6199, 0.3801, 0.4127], ["As", 0.854, 0.132, 0.413], ["P", 0.6073, 0.8807, 0.4174], ["As", 0.8749, 0.6093, 0.4137], ["In", 0.9999, 0.2444, 0.3675], ["In", 0.2507, 0.0063, 0.3681], ["In", 0.9988, 0.7412, 0.3659], ["In", 0.2439, 0.5002, 0.3696], ["In", 0.5013, 0.2431, 0.3675], ["In", 0.7349, 0.9969, 0.3678], ["In", 0.5089, 0.7554, 0.3652], ["In", 0.7423, 0.498, 0.3653], ["P", 0.125, 0.125, 0.3206], ["As", 0.375, 0.375, 0.3206], ["P", 0.125, 0.625, 0.3206], ["As", 0.375, 0.875, 0.3206], ["P", 0.625, 0.125, 0.3206], ["As", 0.875, 0.375, 0.3206], ["P", 0.625, 0.625, 0.3206], ["As", 0.875, 0.875, 0.3206], ["In", 0.004, 0.0, 0.2748], ["In", 0.246, 0.25, 0.2748], ["In", 0.004, 0.5, 0.2748], ["In", 0.246, 0.75, 0.2748], ["In", 0.504, 0.0, 0.2748], ["In", 0.746, 0.25, 0.2748], ["In", 0.504, 0.5, 0.2748], ["In", 0.746, 0.75, 0.2748], ["P", 0.125, 0.375, 0.229], ["As", 0.375, 0.125, 0.229], ["P", 0.125, 0.875, 0.229], ["As", 0.375, 0.625, 0.229], ["P", 0.625, 0.375, 0.229], ["As", 0.875, 0.125, 0.229], ["P", 0.625, 0.875, 0.229], ["As", 0.875, 0.625, 0.229], ["In", 0.004, 0.25, 0.1832], ["In", 0.246, 0.0, 0.1832], ["In", 0.004, 0.75, 0.1832], ["In", 0.246, 0.5, 0.1832], ["In", 0.504, 0.25, 0.1832], ["In", 0.746, 0.0, 0.1832], ["In", 0.504, 0.75, 0.1832], ["In", 0.746, 0.5, 0.1832], ["P", 0.125, 0.125, 0.1374], ["As", 0.375, 0.375, 0.1374], ["P", 0.125, 0.625, 0.1374], ["As", 0.375, 0.875, 0.1374], ["P", 0.625, 0.125, 0.1374], ["As", 0.875, 0.375, 0.1374], ["P", 0.625, 0.625, 0.1374], ["As", 0.875, 0.875, 0.1374], ["In", 0.0061, 0.002, 0.0881], ["In", 0.25, 0.2443, 0.093], ["In", 0.0066, 0.4961, 0.0938], ["In", 0.2497, 0.7453, 0.0899], ["In", 0.511, 0.9967, 0.0908], ["In", 0.7485, 0.2489, 0.0882], ["In", 0.5045, 0.4989, 0.0894], ["In", 0.7435, 0.754, 0.0934], ["P", 0.1347, 0.3771, 0.0509], ["As", 0.3827, 0.1247, 0.0464], ["P", 0.1337, 0.8744, 0.0439], ["As", 0.3713, 0.6151, 0.0421], ["P", 0.6245, 0.3748, 0.041], ["As", 0.8894, 0.1393, 0.0395], ["P", 0.6342, 0.8747, 0.0428], ["As", 0.8694, 0.621, 0.0515], ["In", 0.0531, 0.2526, 0.9955], ["In", 0.2805, 0.9866, 0.9988], ["In", 0.0138, 0.7256, 0.0094], ["In", 0.2374, 0.4872, 0.9937], ["In", 0.4882, 0.2562, 0.9963], ["In", 0.7488, 0.0164, 0.9991], ["In", 0.5065, 0.7439, 0.0014], ["In", 0.7381, 0.5182, 0.0005], ["O", 0.0052, 0.5953, 0.7702], ["O", 0.1508, 0.647, 0.9808], ["O", 0.2986, 0.6827, 0.6691], ["Ga", 0.2488, 0.5438, 0.4901], ["Hf", 0.815, 0.548, 0.5968], ["Hf", 0.6051, 0.2225, 0.7223], ["O", 0.5987, 0.5604, 0.672], ["O", 0.0675, 0.0704, 0.4928], ["O", 0.8383, 0.1991, 0.5588], ["O", 0.3056, 0.6858, 0.504], ["Hf", 0.9247, 0.3359, 0.5494], ["Hf", 0.86, 0.8603, 0.9182], ["O", 0.0023, 0.4932, 0.5295], ["Ga", 0.6, 0.3997, 0.5417], ["O", 0.6063, 0.2797, 0.6621], ["O", 0.688, 0.0522, 0.6095], ["Hf", 0.7571, 0.5289, 0.8251], ["O", 0.4366, 0.2698, 0.8572], ["O", 0.5586, 0.2101, 0.5836], ["O", 0.7264, 0.9679, 0.9339], ["Hf", 0.1732, 0.2328, 0.6136], ["O", 0.1427, 0.7037, 0.5691], ["O", 0.9016, 0.5916, 0.8421], ["Hf", 0.1399, 0.963, 0.7371], ["Ga", 0.133, 0.7253, 0.9327], ["Ga", 0.3803, 0.0661, 0.6753], ["O", 0.4523, 0.4737, 0.8017], ["O", 0.2287, 0.4887, 0.5418], ["Ga", 0.1274, 0.7044, 0.7749], ["O", 0.5411, 0.4571, 0.9052], ["O", 0.6752, 0.6399, 0.5936], ["O", 0.0127, 0.0213, 0.71], ["Hf", 0.0869, 0.0421, 0.9339], ["O", 0.7304, 0.8248, 0.6544], ["Ga", 0.6562, 0.367, 0.8847], ["O", 0.5548, 0.8141, 0.5967], ["Hf", 0.2377, 0.6116, 0.8647], ["O", 0.9617, 0.1679, 0.7936], ["O", 0.7672, 0.434, 0.5573], ["O", 0.2725, 0.8432, 0.7588], ["O", 0.3955, 0.862, 0.9733], ["O", 0.0982, 0.3072, 0.8373], ["O", 0.1317, 0.6054, 0.4629], ["Hf", 0.1997, 0.273, 0.7182], ["Hf", 0.6042, 0.7319, 0.6471], ["O", 0.4999, 0.7946, 0.6868], ["O", 0.0328, 0.3106, 0.7284], ["O", 0.4636, 0.2036, 0.9313], ["O", 0.2558, 0.0979, 0.5804], ["Hf", 0.1142, 0.1441, 0.8137], ["Hf", 0.0055, 0.8231, 0.5921], ["Hf", 0.2087, 0.952, 0.6219], ["O", 0.6836, 0.2267, 0.8989], ["O", 0.4398, 0.0433, 0.6211], ["O", 0.7512, 0.4944, 0.888], ["Hf", 0.6102, 0.0982, 0.9227], ["Ga", 0.3736, 0.2379, 0.807], ["O", 0.8989, 0.3446, 0.4876], ["O", 0.3775, 0.3861, 0.9706], ["Hf", 0.0171, 0.4678, 0.8247], ["O", 0.056, 0.7979, 0.7358], ["O", 0.9485, 0.6554, 0.5943], ["O", 0.6504, 0.2708, 0.5124], ["O", 0.6184, 0.6258, 0.9715], ["O", 0.1081, 0.9335, 0.5658], ["O", 0.1234, 0.3326, 0.6605], ["Hf", 0.388, 0.856, 0.9115], ["Hf", 0.1956, 0.0332, 0.5231], ["O", 0.6751, 0.576, 0.7714], ["Ga", 0.5592, 0.3723, 0.7893], ["O", 0.2576, 0.2459, 0.9061], ["O", 0.2852, 0.7169, 0.9099], ["O", 0.1412, 0.0992, 0.9874], ["O", 0.2189, 0.6259, 0.74], ["O", 0.2239, 0.5067, 0.6173], ["O", 0.9593, 0.4379, 0.6065], ["O", 0.624, 0.6287, 0.8443], ["Hf", 0.3068, 0.4972, 0.7695], ["O", 0.7, 0.0071, 0.5175], ["O", 0.4859, 0.0057, 0.8961], ["Hf", 0.3512, 0.1152, 0.8883], ["Ga", 0.6161, 0.4238, 0.6411], ["O", 0.04, 0.5578, 0.6788], ["Hf", 0.0954, 0.893, 0.853], ["O", 0.2949, 0.1929, 0.678], ["Hf", 0.8894, 0.2751, 0.7592], ["O", 0.2724, 0.9573, 0.6836], ["O", 0.468, 0.0435, 0.5376], ["O", 0.9601, 0.7349, 0.9458], ["O", 0.1255, 0.8722, 0.9144], ["Ga", 0.7767, 0.9288, 0.6188], ["O", 0.9219, 0.9583, 0.6301], ["O", 0.8644, 0.5081, 0.959], ["O", 0.2869, 0.1796, 0.5097], ["O", 0.6986, 0.7452, 0.5107], ["O", 0.1118, 0.0889, 0.6363], ["O", 0.5259, 0.0967, 0.6911], ["O", 0.8104, 0.6542, 0.7081], ["O", 0.2787, 0.0146, 0.9306], ["Hf", 0.1083, 0.3256, 0.9031], ["Hf", 0.3703, 0.7474, 0.7178], ["O", 0.9474, 0.9689, 0.9519], ["O", 0.4308, 0.6063, 0.7425], ["O", 0.2915, 0.1251, 0.8286], ["O", 0.7712, 0.4598, 0.6465], ["O", 0.1044, 0.8374, 0.6392], ["O", 0.438, 0.3524, 0.5361], ["O", 0.8723, 0.8638, 0.4777], ["O", 0.3353, 0.4337, 0.4664], ["Hf", 0.6244, 0.6285, 0.9088], ["O", 0.0742, 0.2782, 0.5697], ["Ga", 0.7772, 0.8784, 0.5218], ["O", 0.6168, 0.1246, 0.982], ["O", 0.9902, 0.439, 0.8846], ["O", 0.6135, 0.3881, 0.7359], ["Hf", 0.6907, 0.1389, 0.5517], ["O", 0.3612, 0.6632, 0.8242], ["O", 0.7529, 0.193, 0.7404], ["O", 0.4825, 0.7989, 0.7819], ["O", 0.1005, 0.9701, 0.7973], ["O", 0.2837, 0.3243, 0.7736], ["O", 0.1829, 0.1298, 0.7529], ["O", 0.3198, 0.8637, 0.5849], ["O", 0.54, 0.4437, 0.5945], ["O", 0.2816, 0.9249, 0.4892], ["O", 0.5687, 0.5373, 0.5132], ["O", 0.5163, 0.7529, 0.9081], ["Ga", 0.9721, 0.0746, 0.6609], ["Hf", 0.9544, 0.3699, 0.6684], ["Hf", 0.364, 0.4593, 0.5781], ["Hf", 0.3944, 0.3647, 0.9098], ["O", 0.9351, 0.8755, 0.8662], ["Hf", 0.0885, 0.5461, 0.5774], ["O", 0.8394, 0.8592, 0.5716], ["O", 0.024, 0.2036, 0.93], ["O", 0.4107, 0.6274, 0.5732], ["Hf", 0.3976, 0.1949, 0.5579], ["Ga", 0.5708, 0.1341, 0.6341], ["O", 0.0843, 0.6264, 0.8922], ["O", 0.6665, 0.3805, 0.8275], ["Hf", 0.9673, 0.6626, 0.7181], ["Hf", 0.9099, 0.5821, 0.9096], ["O", 0.9136, 0.2171, 0.6596], ["O", 0.2751, 0.4334, 0.7111], ["Hf", 0.5679, 0.691, 0.5464], ["O", 0.4842, 0.8248, 0.5248], ["O", 0.1817, 0.5187, 0.8128], ["O", 0.1518, 0.7474, 0.8266], ["O", 0.8776, 0.4035, 0.7999], ["Hf", 0.718, 0.5183, 0.7142], ["O", 0.8488, 0.4125, 0.7162], ["O", 0.3237, 0.3018, 0.6], ["O", 0.7745, 0.7074, 0.9084], ["O", 0.273, 0.4669, 0.891], ["Ga", 0.4618, 0.9241, 0.5755], ["Hf", 0.2082, 0.5507, 0.676], ["O", 0.1045, 0.0611, 0.8698], ["Ga", 0.3472, 0.8239, 0.809], ["O", 0.309, 0.8986, 0.8551], ["Hf", 0.52, 0.6433, 0.7955], ["Ga", 0.2954, 0.7277, 0.5584], ["O", 0.1251, 0.3921, 0.9582], ["O", 0.503, 0.2311, 0.7741]]}, "definitions": "The barrier for holes is the channel's valence edge less the insulator's, and that for electrons is the insulator's conduction edge less the channel's. By our own rule, the glass's valence edge passes over one filled level for every 20 anions, which in oxides usually puts it 0.2 to 0.7 eV under the highest, and with nitrogen can put it further. Its conduction edge passes over up to as many empty levels that are spread over fewer than ten atoms.", "run_times": ["r²SCAN and HSE06 on the channel's crystal in our DFT code (8 atoms): 118 s on 16 vCPUs (AMD EPYC).", "melt, quench and vibrations of the glass with PET-MAD, 6 runs (114 atoms): 1,248 to 3,515 s each on 4 vCPUs (AMD EPYC, Intel Xeon).", "r²SCAN relaxation of the glass in our DFT code, 6 runs (114 atoms): 141 to 385 s each on 16 vCPUs (AMD EPYC).", "levels of the glass in our DFT code, once with HSE06 and twice with dielectric-dependent PBE0, 6 runs (114 atoms): 635 to 1,113 s each on 16 vCPUs (AMD EPYC, Intel Xeon).", "melt and quench of the insulator on the channel with PET-MAD, 10 runs (251 atoms): 736 to 4,495 s each on 16 vCPUs (AMD EPYC, Intel Xeon).", "r²SCAN relaxation of the stack in our DFT code, 10 runs (251 atoms): 392 to 1,135 s each on 16 vCPUs (AMD EPYC, Intel Xeon)."]}